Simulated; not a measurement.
{"series": "B as an interstitial at the grain boundaries of NiAl (CsCl type)", "what_changes": "the boundary", "about": "These values are gathered from the members' own records, and the series may have further members that aren't given here. A pair of members is compared in the methods that have both. The methods disagree on it if two put it in opposite orders, each by more than any stated margin, and it's otherwise too close to tell if one is within that margin. Signs are counted likewise. A percentage is null where the mean size is within the margin. Agreement between methods doesn't show that they're right.", "quantities": [{"quantity": "segregation energy, in eV: the guest's lowest form at the boundary less its lowest in the bulk, so negative where it's bound", "methods_and_checks": ["r²SCAN relaxations, from a learned potential's search, with the other methods as single points on those structures, scaled to their own lattices. They're at 0 K, with one guest in a small periodic cell. A guest is kept to its named sort of site, in the bulk too, though it may prefer another. In our tests on 6 cases in conducting compounds, twice the area moved the lowest segregation energy by 0.03 eV on average (3% of the mean size, and at most 0.05 eV), and the change in the work of separation by 0.02 eV on average (2% of the mean size, and at most 0.03 eV). Harder searches on other potentials found a form over 0.05 eV lower, in the bulk or at the boundary, in 1 of 20 random cases, and on the faces in 1 of 20. The wider cells were of NiAl, RuAl and TiN, the searches were in those, ZrN and TaN, and neither had a silicide or an antisite. An added guest in a conducting compound has many forms. Too few measurements could be compared to pass or fail our segregation energies in conducting compounds. Against the only one, a loosely measured free energy in NiAl, r²SCAN bound the guest too strongly, by 438% of the measured size."], "members": [{"member": "Σ3 (112)[1-10] symmetric tilt boundary", "r²SCAN": -1.83, "PBEsol": -1.82, "RPBE": -1.6}, {"member": "Σ3 (111)[1-10] symmetric tilt boundary", "r²SCAN": -1.51, "PBEsol": -1.46, "RPBE": -1.24}, {"member": "Σ7 (321)[-111] symmetric tilt boundary", "r²SCAN": -2.81, "PBEsol": -2.72, "RPBE": -2.4}, {"member": "Σ5 (210)[001] symmetric tilt boundary", "r²SCAN": -3.28, "PBEsol": -3.13, "RPBE": -2.82}, {"member": "Σ9 (221)[1-10] symmetric tilt boundary", "r²SCAN": -1.97, "PBEsol": -1.93, "RPBE": -1.66}, {"member": "Σ5 (310)[001] symmetric tilt boundary", "r²SCAN": -3.61, "PBEsol": -3.53, "RPBE": -3.1}], "agreement": {"margin": 0.05, "all methods": {"on_each_member's_sign": {"agree": 6, "disagree": 0}, "on_each_pair's_order": {"agree": 15, "disagree": 0}}, "PBEsol against r²SCAN": {"on_each_member's_sign": {"agree": 6, "disagree": 0}, "on_each_pair's_order": {"agree": 15, "disagree": 0}, "mean_difference": 0.07, "mean_absolute_difference_as_percent_of_the_mean_size": 2.8, "mean_absolute_difference_in_changes_between_members_as_percent_of_their_mean_size": 5.6}, "RPBE against r²SCAN": {"on_each_member's_sign": {"agree": 6, "disagree": 0}, "on_each_pair's_order": {"agree": 15, "disagree": 0}, "mean_difference": 0.365, "mean_absolute_difference_as_percent_of_the_mean_size": 14.6, "mean_absolute_difference_in_changes_between_members_as_percent_of_their_mean_size": 13.2}}}, {"quantity": "change in the ideal work of separation, in eV for each guest, when the boundary is parted into two free faces, with the guest in its lowest form on or just under either face", "methods_and_checks": ["r²SCAN relaxations, from a learned potential's search, with the other methods as single points on those structures, scaled to their own lattices. They're at 0 K, with one guest in a small periodic cell. A guest is kept to its named sort of site, in the bulk too, though it may prefer another. In our tests on 6 cases in conducting compounds, twice the area moved the lowest segregation energy by 0.03 eV on average (3% of the mean size, and at most 0.05 eV), and the change in the work of separation by 0.02 eV on average (2% of the mean size, and at most 0.03 eV). Harder searches on other potentials found a form over 0.05 eV lower, in the bulk or at the boundary, in 1 of 20 random cases, and on the faces in 1 of 20. The wider cells were of NiAl, RuAl and TiN, the searches were in those, ZrN and TaN, and neither had a silicide or an antisite. An added guest in a conducting compound has many forms. Too few measurements could be compared to pass or fail our changes to cohesion in conducting compounds. r²SCAN had the right sign for 0 of 2 guests that mechanical tests find to strengthen NiAl's boundaries, or for 2 of 2 with the guest left where the cut finds it. No other compound was checked."], "members": [{"member": "Σ3 (112)[1-10] symmetric tilt boundary", "r²SCAN": -0.62, "PBEsol": -0.5, "RPBE": -0.38}, {"member": "Σ3 (111)[1-10] symmetric tilt boundary", "note": "So its faces are metastable, and the value of a guest that disturbs them is unsure by up to about 0.7 eV.", "r²SCAN": -1.16, "PBEsol": -1.17, "RPBE": -0.93}, {"member": "Σ7 (321)[-111] symmetric tilt boundary", "r²SCAN": 0.42, "PBEsol": 0.46, "RPBE": 0.46}, {"member": "Σ5 (210)[001] symmetric tilt boundary", "note": "In r²SCAN, on the faces, the cell without the guest is magnetic, which may be an artefact.", "r²SCAN": -0.18, "PBEsol": -0.18, "RPBE": -0.08}, {"member": "Σ9 (221)[1-10] symmetric tilt boundary", "note": "A form that counts on the faces moves three or more of the host's atoms by over 0.6 Å in this narrow cell, so its energy may depend on the coverage. ", "r²SCAN": -2.13, "PBEsol": -2.09, "RPBE": -1.73}, {"member": "Σ5 (310)[001] symmetric tilt boundary", "note": "In r²SCAN, on the faces, the cell without the guest is magnetic, which may be an artefact.", "r²SCAN": 0.26, "PBEsol": 0.31, "RPBE": 0.29}], "agreement": {"margin": 0.05, "all methods": {"on_each_member's_sign": {"agree": 6, "disagree": 0}, "on_each_pair's_order": {"agree": 15, "disagree": 0}}, "PBEsol against r²SCAN": {"on_each_member's_sign": {"agree": 6, "disagree": 0}, "on_each_pair's_order": {"agree": 15, "disagree": 0}, "mean_difference": 0.04, "mean_absolute_difference_as_percent_of_the_mean_size": 5.5, "mean_absolute_difference_in_changes_between_members_as_percent_of_their_mean_size": 4.6}, "RPBE against r²SCAN": {"on_each_member's_sign": {"agree": 6, "disagree": 0}, "on_each_pair's_order": {"agree": 15, "disagree": 0}, "mean_difference": 0.173, "mean_absolute_difference_as_percent_of_the_mean_size": 21.8, "mean_absolute_difference_in_changes_between_members_as_percent_of_their_mean_size": 14.8}}}]}